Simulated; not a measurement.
{"formula": "InGaAlSb3", "space_group": "Imm2", "property": "point defect", "of": {"defect": "Si on Ga's site"}, "method": {"name": "DD-RSH-CAM supercell at one k-point, with the atoms held where r²SCAN+rVV10 left them after a search in PBEsol, and corrected for its size", "program": "VASP 6.6.1, with our DFT code for the band gap and the permittivities, and pydefect 0.10.1 for the correction", "known_error": "Seventeen donors' levels were 0.19 eV from measured ones on average, but the six deeper than 0.1 eV were 0.4 off and the worst 1.7."}, "notes": ["Charges from +1 to −3 were calculated, in a supercell of 54 atoms whose images lie 13.3 Å apart. There, at one mean-value k-point, away from Γ, VASP relaxed 22 defect structures with PBEsol, and then, with r²SCAN+rVV10, the best at each charge that the defect held. A relaxation stops, often at its first step in the second functional, once it is predicted to gain under 4 meV more in the first or 8 meV in the second, and that gain is counted. One that runs out of steps may have up to 50 meV left. The size correction (after Kumagai and Oba) uses a static permittivity of 14.6 to 14.9 by axis.", "Only the nearest neighbours are listed, so longer bonds may be left out.", "A shallow level's depth isn't the hybrid's own, since the model takes its mass and permittivity from the study in r²SCAN.", "The remaining notes are on the crystal's structure and ground state.", "Without spin–orbit coupling, a narrow gap in r²SCAN+rVV10 of a compound of Sb, Te, Hg or Tl can be too wide as well as too narrow.", "With spin–orbit coupling a gap in r²SCAN+rVV10 is usually too narrow, so it needn't be nearer the real one than the gap without."], "values": {"host_band_gap_eV": 1.04, "stable_charges": [1, 0], "transition_levels": [{"charges": "+1/0", "above_valence_band_eV": 1.04, "below_conduction_band_eV": 0.0, "kind": "shallow donor"}]}, "structure": {"cell": {"a": 4.417, "b": 4.424, "c": 18.834}, "sites": [["In", "2a", 0, 0, 0], ["Ga", "2a", 0, 0, 0.3305], ["Al", "2a", 0, 0, 0.6705], ["Sb", "2b", 0, 0.5, 0.2509], ["Sb", "2b", 0, 0.5, 0.5911], ["Sb", "2b", 0, 0.5, 0.9095]], "relaxed_in": "r²SCAN+rVV10", "starting_structure": "a calculated one from the Materials Project"}, "ground_state": {"method": "r²SCAN+rVV10", "program": "our DFT code", "energy_above_hull_meV_per_atom": 13, "magnetic_order": "none"}, "notes_on_the_results": {"notes": ["VASP then ran DD-RSH-CAM on three of the defect's structures and on the perfect cell, with the atoms held. Those are the states that were stable in r²SCAN or might become so, and the hybrid hasn't tested any other charge. The valence-band top is the perfect cell's highest level, moved by r²SCAN's step from its k-point to the true top, and the gap of 1.0 eV is DD-RSH-CAM's by our DFT code. These values leave out spin–orbit coupling, which narrows the ground state's gap by 0.20 eV. DD-RSH-CAM's share of exact exchange falls from 100% at short range to 8% at long range, which is the inverse of the crystal's electronic permittivity, and is half way between at 0.4 Å.", "As the Fermi level rises through the gap, the defect's charge goes from +1 to 0. (+1/0) is shallow: no deeper state of its electron was found, and a hydrogen-like model with a calculated band mass of 0.088 free-electron masses binds it by under 0.01 eV. No negative state was found to be stable in the gap (though the crossing (+1/−1) lies only 0.34 eV inside the conduction band).", "Counting from the valence-band top, the study from r²SCAN+rVV10's energies, in HSE06's gap of 0.9 eV, has (+1/0) shallow, under 0.01 eV from the conduction-band bottom by a hydrogen-like model.", "At a charge of +1, it has 4 Sb at 2.64 Å, where Ga had 4 Sb at 2.67 Å."]}, "run_times": {"this_property": ["Our DFT code, r²SCAN DFPT permittivity and Born charges with their ground state (6 atoms, 200 k-points, further k-points of its own for the field's response): 41 s on 16 vCPUs (AMD EPYC).", "Our DFT code, RPA@r²SCAN dielectric matrix at one q-point with its ground state (6 atoms, 9 k-points, 768 empty bands, 150 eV screening cutoff): 25 s on 16 vCPUs (AMD EPYC).", "Our DFT code, DD-RSH-CAM single point (6 atoms, 72 k-points): 41 s on 16 vCPUs (AMD EPYC).", "Our DFT code, DD-RSH-CAM's screened stand-in single point with band energies (6 atoms, 72 k-points, bands at 2 k-points): 75 s on 16 vCPUs (AMD EPYC).", "Our DFT code, r²SCAN single point, 2 runs (6 atoms): 11 s (48 k-points) and 31 s (200 k-points) on 4 vCPUs (AMD EPYC).", "Our DFT code, r²SCAN single point with band energies, 2 runs (6 atoms, 147 k-points): 13 s (bands at 4 k-points) and 29 s (bands at 110 k-points) on 4 vCPUs (AMD EPYC).", "Our DFT code, HSE06 single point with band energies (6 atoms, 72 k-points, bands at 2 k-points): 49 s on 16 vCPUs (AMD EPYC).", "Our DFT code, r²SCAN single point with band energies (6 atoms, 147 k-points, bands at 4 k-points): 10 s on 4 vCPUs (AMD EPYC).", "Our DFT code, r²SCAN DFPT Γ-point phonons, permittivity and Born charges with their ground state (6 atoms, 200 k-points, further k-points of its own for the field's response): 73 s on 16 vCPUs (AMD EPYC).", "pydefect, finite-size charge corrections, 32 runs: 1 to 3 s each on 4 vCPUs, summing to 74 s.", "Its runs, timed or not, include those on the perfect crystal, and the semilocal search for the defect's structures."]}}